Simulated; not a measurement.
{"formula": "ZnTiAs2O6", "space_group": "Cm", "property": "effective masses", "method": {"name": "r²SCAN without spin–orbit coupling or phonons, as the bare bands' conductivity masses, averaged over each edge's carriers at 300 K", "program": "The DFT code and BoltzTraP2 26.3.1"}, "notes": ["A carrier's mass is the harmonic mean over directions.", "The distance to the next band is the least at one k-point, among the states within 0.1 eV of the edge.", "Coordinates of k are in the reciprocal axes of the conventional cell.", "The remaining notes are on the crystal's structure and ground state.", "In a wide-gap oxide of Ti, V, Nb, Ta, Mo or W, the gap in r²SCAN is typically 0 to 15% below the measured edge of absorption, by our tests."], "caution": "Some of these results are doubtful; see the notes after them.", "values": {"electron_mass_mₑ": 3.2, "electron_masses_by_direction_mₑ": {"at 21° from [101]": 1.8, "at 7° from [10−1]": 3.9, "along b": 7.5}, "electron_density_of_states_mass_mₑ": 4.8, "effective_density_of_conduction_states_at_300_K_per_cm3": 2.7e+20, "conduction_bottom_at": "near k = (0.02, 0.11, 0.49)", "distance_to_the_next_conduction_band_eV": 0.18, "hole_mass_mₑ": 8.1, "hole_masses_by_direction_mₑ": {"at 2° from a": 4.2, "along b": 10, "at 2° from the normal to the ab plane": 26}, "hole_density_of_states_mass_mₑ": 18, "effective_density_of_valence_states_at_300_K_per_cm3": 2e+21, "valence_top_at": "near k = (1.08, 0.21, −0.21)", "distance_to_the_next_valence_band_eV": 0.0}, "structure": {"cell": {"a": 9.525, "b": 5.705, "c": 6.402, "beta": 128.25}, "sites": [["Zn", "2a", 0, 0, 0], ["Ti", "2a", 0.4969, 0, 0.5647], ["As", "2a", 0.1756, 0, 0.5988], ["As", "2a", 0.6842, 0, 0.0921], ["O", "2a", 0.2411, 0, 0.385], ["O", "2a", 0.7604, 0, 0.8926], ["O", "4b", 0.0221, 0.2413, 0.4169], ["O", "4b", 0.0245, 0.2829, 0.8618]], "relaxed_in": "r²SCAN", "starting_structure": "a calculated one from the Alexandria database"}, "ground_state": {"method": "r²SCAN", "program": "dft", "energy_above_hull_meV_per_atom": 76, "magnetic_order": "none"}, "notes_on_the_results": {"notes": ["The valence band comes within 0.02 eV of its top at a point near k = (1.07, 0.2, −0.21) too.", "HSE06 puts the conduction bottom at zone-boundary point k = (0, 0, 0.5), so the electrons' masses may differ from these.", "The remaining notes are on the crystal's structure and ground state.", "The crystal's relaxation began in space group P1 with 10 atoms in the primitive cell, and ended within 0.03 Å of the higher symmetry of space group Cm."], "on_the_method": {"known_error": "We have no test on bands as narrow as its electrons' and holes', whose masses depend strongly on the functional, and whose real carriers often hop as small polarons."}}, "run_times": {"this_property": ["r²SCAN single point with band energies, 5 runs (10 atoms, 4×4×4 k-mesh): from 8 s (bands at 214 k-points) to 19 s (bands at 320 k-points) on 16 vCPUs (AMD EPYC), summing to 63 s.", "r²SCAN single point with band energies (10 atoms, 4×4×4 k-mesh, bands at 2 k-points): 9 s on 4 vCPUs (AMD EPYC).", "BoltzTraP2, band interpolation and Boltzmann transport (10 atoms, 7 bands, 691 irreducible k-points): 20 s on 4 vCPUs (AMD EPYC).", "Together these used 19 vCPU-minutes."]}}